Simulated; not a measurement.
{"material": "amorphous Si₅₅Ca₃₆Mg₉ oxide", "nominal_atomic_percent": {"Ca": 14.12, "Mg": 3.53, "O": 60.78, "Si": 21.57}, "how_its_cells_were_made": "The learned potential PET-MAD-S 1.6 cooled 6 melts of about 100 atoms (starting temperature 3500 to 4100 K) at 76 to 91 K/ps, with its pressure corrected to DFT's, to 45% of their starting temperature, and then to 300 K in a few ps. VASP, in r²SCAN+rVV10 without spin, then relaxed each glass's atoms and volume at 0 K. Springs kept the hot anions from pairing. So fast a quench leaves more disorder than a real glass has, and the composition may really crystallise or unmix.", "cell": "Number 2 of 6. One cell's values scatter about the glass's.", "atoms_in_the_cell": {"Ca": 14, "Mg": 3, "O": 59, "Si": 21}, "structure": {"method": "A learned potential's quench, last relaxed in r²SCAN+rVV10 by our DFT code.", "cubic_cell_side_angstrom": 10.962, "positions_angstrom": {"Ca": [[0.15, 4.18, 3.96], [7.61, 2.44, 4.67], [9.36, 2.32, 1.3], [5.25, 10.08, 8.35], [3.88, 4.78, 2.72], [4.02, 0.82, 0.14], [7.83, 10.25, 2.61], [6.37, 4.35, 10.78], [2.04, 3.99, 9.84], [1.14, 6.69, 1.26], [1.69, 8.71, 9.52], [6.05, 9.78, 5.3], [5.59, 8.43, 0.43], [0.95, 1.08, 7.01]], "Mg": [[1.94, 1.91, 2.27], [10.56, 9.56, 6.15], [9.5, 8.47, 10.36]], "O": [[3.66, 10.45, 3.79], [2.3, 3.37, 3.5], [0.31, 0.03, 4.94], [0.76, 2.09, 9.03], [8.6, 3.89, 10.84], [9.54, 4.09, 5.63], [3.04, 7.66, 7.88], [1.71, 10.73, 1.94], [6.25, 3.72, 6.34], [5.44, 7.86, 9.02], [2.05, 10.85, 10.02], [4.96, 5.97, 7.07], [7.11, 10.42, 7.12], [8.04, 9.4, 0.21], [10.59, 5.41, 7.84], [10.21, 10.37, 2.51], [5.9, 10.59, 10.42], [10.53, 8.03, 8.73], [4.25, 7.0, 3.91], [7.7, 0.9, 0.98], [7.99, 1.89, 7.05], [3.79, 1.75, 5.01], [6.34, 2.96, 8.85], [4.11, 9.84, 1.3], [10.51, 4.98, 1.45], [8.23, 4.44, 7.93], [2.31, 8.4, 2.81], [3.94, 5.7, 9.43], [8.17, 3.8, 2.95], [6.28, 5.65, 3.29], [9.48, 6.37, 10.26], [6.69, 7.49, 5.09], [1.86, 2.19, 0.37], [4.31, 1.1, 8.62], [2.75, 5.12, 0.8], [9.07, 8.75, 5.06], [4.03, 3.57, 7.75], [1.07, 6.14, 9.88], [8.73, 6.35, 3.84], [4.01, 1.68, 2.36], [4.18, 9.44, 6.42], [6.26, 8.43, 2.78], [5.17, 6.03, 0.78], [0.03, 1.92, 2.99], [8.82, 0.81, 4.01], [8.19, 0.46, 9.33], [3.9, 4.32, 5.24], [2.21, 7.84, 5.4], [3.14, 7.64, 0.08], [6.01, 0.71, 4.0], [0.18, 8.85, 0.53], [8.0, 5.92, 1.34], [1.5, 9.63, 7.13], [10.79, 0.55, 0.23], [1.83, 6.0, 3.48], [4.39, 3.1, 10.38], [1.54, 3.01, 5.95], [8.73, 6.52, 6.46], [9.81, 10.92, 7.31]], "Si": [[1.13, 1.18, 10.28], [5.86, 7.2, 3.69], [0.26, 10.29, 1.25], [4.41, 6.86, 8.35], [7.27, 3.23, 7.57], [10.7, 6.46, 9.07], [2.8, 3.06, 5.0], [8.37, 7.33, 5.13], [2.76, 8.76, 6.64], [2.62, 7.29, 3.97], [3.73, 6.16, 0.05], [4.78, 4.44, 6.6], [4.44, 0.95, 3.73], [10.39, 0.58, 3.75], [8.32, 0.35, 7.69], [7.46, 10.87, 10.69], [7.86, 5.36, 2.88], [9.33, 5.06, 6.87], [3.02, 9.82, 2.43], [4.7, 2.59, 8.89], [9.25, 5.22, 0.48]]}}, "density": {"method": "The volume that VASP's r²SCAN+rVV10 gave after the learned potential's quench.", "known_error": "It was 4% from the measured density (root mean square) in 45 oxide glasses and dense films.", "g_per_cm3": 2.73}, "thermal_conductivity": {"method": "Calculated by the harmonic theory of Allen and Feldman, in r²SCAN+rVV10 without spin, by our plane-wave PAW DFT code. That relaxed the cell's atoms again at its volume, to 0.003 eV/Å, and found its force constants by perturbation theory, at 500 eV and Γ. They were interpolated to 4×4×4 wavevectors, with the long-ranged forces of the Born charges. A mode's diffusivity sums its couplings to the others by the heat flux, and we gave that sum's delta function a Gaussian's standard deviation of 1.3 meV, which is four spacings of the lower half of the modes. The modes have Bose–Einstein statistics, and the structure is frozen at every temperature. Anharmonicity, the long free paths of sound waves, any electrons' heat and a film's interfaces are left out.", "known_error": "It usually reads low, and it failed its check on films. For about 55 bulk oxide glasses at room temperature, it gave a median 0.8 of the measured value, and 0.65 to 1.1 for eight in ten. About a quarter of those were measured as diffusivities, which we multiplied by our own heat capacities. For 19 oxide and nitride films the median was 0.8 too, but that range was 0.5 to 1.6, and it predicted the changes between one laboratory's films no better than assuming none. In–Zn and In–Ga–Zn oxides read 0.45 to 0.75, and no oxide of Hf or Zr could be checked. Other temperatures are nearly unchecked, and the cold values can be much lower still, as Si₃N₄'s was at 100 K.", "at_300_k_w_per_m_k": 0.776, "along_x_y_and_z_at_300_k_w_per_m_k": [0.728, 0.771, 0.829], "by_temperature_w_per_m_k": {"100 K": 0.417, "150 K": 0.568, "200 K": 0.664, "250 K": 0.729, "300 K": 0.776, "400 K": 0.839, "500 K": 0.877, "600 K": 0.902}}, "dielectric_response": {"method": "Perturbation theory in r²SCAN+rVV10 by our DFT code, on a shifted 2×2×2 mesh, with the ions' part from the harmonic modes at Γ. One soft mode can dominate that part in a cell.", "known_error": "These weren't themselves checked against measurements. In 356 oxide cells both constants were a median 2% above those of a method in VASP, whose static constant erred by about 25% against measured oxides. That one was 1.6 to 1.8 times too high for five of nine films with much La or Zr, and only 0.4 to 0.6 of the four highest measured constants, those of Nb₂O₅, SrTa₂O₆, LaLuO₃ and a bismuth borate.", "electronic_dielectric_constant": 2.59, "static_dielectric_constant": 8.07, "mean_born_charges_e": {"Ca": 2.34, "Mg": 2.01, "O": -1.73, "Si": 3.02}}, "run_times": ["r²SCAN+rVV10 relaxation, perturbation theory with a field and Allen–Feldman sums in our DFT code (97 atoms): 472 s on 16 vCPUs (AMD EPYC)."]}